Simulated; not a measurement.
{"formula": "La3SnN2", "space_group": "Pmmn", "property": "relaxed structure and formation energy", "method": {"name": "r²SCAN+rVV10", "program": "dft"}, "notes": ["The values with spin–orbit coupling rest on a further run, with no atom moved. All the others leave it out.", "The hull is built from a list of measured and predicted phases of these elements, in the same method. Most of those were relaxed by a learned potential and then loosely by DFT, which in a few left the potential's cell as it was.", "The states at the Fermi level are averaged over about 0.1 eV.", "A label such as La1 counts that element's sites, in the structure's order.", "The formation energy is relative to double hcp La, grey Sn and N₂ molecules.", "Our list of phases has no other structure of this formula, so none was compared."], "values": {"formation_energy_eV_per_atom": -1.328, "energy_above_hull_meV_per_atom": 48, "cohesive_energy_eV_per_atom": 5.62, "band_gap_eV": 0.0, "states_at_fermi_level_per_eV_per_atom": 0.53, "unenhanced_sommerfeld_coefficient_mJ_per_K2_per_mol_of_atoms": 1.25, "density_g_per_cm3": 6.27, "volume_Å3_per_atom": 24.86, "magnetic_order": "none", "formation_energy_with_spin_orbit_eV_per_atom": -1.332, "band_gap_with_spin_orbit_eV": 0.0, "states_at_fermi_level_with_spin_orbit_per_eV_per_atom": 0.53, "dimensions_of_bonding": 3, "is_polar": false, "nearest_neighbours_Å": {"La–N": 2.36, "La–Sn": 3.35}, "neighbours": {"La1": "2 N at 2.41 Å (167° apart), 4 Sn (2 at 3.35 and 2 at 3.65 Å) and 2 La at 3.86 Å", "La2": "4 N (1 at 2.36, 2 at 2.40 and 1 at 3.36 Å), 5 La (2 at 3.53, 2 at 3.58 and 1 at 3.86 Å) and 2 Sn at 3.58 Å [1 more Sn at 4.25 Å]", "Sn": "8 La (2 at 3.35, 4 at 3.58 and 2 at 3.65 Å) [2 more La at 4.25 Å]", "N": "5 La (4 at 2.36 to 2.41 and 1 at 3.36 Å)"}, "lowest_mixture_of_other_formulas": [{"formula": "LaN", "space_group": "I4mm", "share_of_atoms": 0.667, "formation_energy_eV_per_atom": -1.593, "structure_is_from": "our own calculations"}, {"formula": "LaSn", "space_group": "Cmcm", "share_of_atoms": 0.333, "formation_energy_eV_per_atom": -0.943, "structure_is_from": "the Materials Project"}], "energy_above_that_mixture_meV_per_atom": 48}, "structure": {"origin_choice": 2, "cell": {"a": 4.149, "b": 12.764, "c": 5.634}, "sites": [["La", "2a", 0.25, 0.25, 0.2093], ["La", "4e", 0.25, 0.0242, 0.753], ["Sn", "2b", 0.25, 0.75, 0.3239], ["N", "4e", 0.25, 0.0624, 0.1623]], "relaxed_in": "r²SCAN+rVV10", "before_relaxation": {"source": "a calculated one from the Alexandria database", "space_group": "Pmmn", "origin_choice": 2, "cell": {"a": 4.121, "b": 12.757, "c": 5.878}, "sites": [["La", "2a", 0.25, 0.25, 0.2068], ["La", "4e", 0.25, 0.0239, 0.7608], ["Sn", "2b", 0.25, 0.75, 0.3369], ["N", "4e", 0.25, 0.064, 0.1492]]}}, "notes_on_the_results": {"notes": ["DFT reaches this structure both by itself and after a learned potential has taken the relaxation's first steps. No distortion of lower symmetry was looked for, except any that an order of spins or orbitals brings, so the crystal may be unstable against one.", "Through its 2 N, La1 shares corners with 8 La (La–N–La 92 to 116°). Through its 4 N, La2 shares edges with 4 La, and corners with 8 La (La–N–La 92 to 160°). That count leaves out Sn.", "The LaN in the mixture lies 10 meV per atom below a measured form, which is in space group Fm-3m (COD 1537959).", "No lower state came from starting with parallel or opposed spins. The first, coarse run had moments, which died in the relaxation."], "on_the_method": {"known_error": "On compounds with a large volume per atom in our tests, it missed measured formation enthalpies by 0.06 eV per atom and volumes by 1.7% on average. Its competing phases and elements may have used any of our builds. Put on one zero, their energies agreed within 0.13 meV per atom in nine of ten, but about one magnetic run in fifty ended in another state."}}, "run_times": {"relaxation_and_ground_state": ["The learned potential PET-MAD, first guess at the structure, which DFT may not use (12 atoms): 10 s on 4 vCPUs (AMD EPYC).", "r²SCAN+rVV10 single point, 5 runs (12 atoms): from 18 s (112 k-points, light settings) to 23 s (32 k-points, spin-polarised) on 4 vCPUs, summing to 1.7 min.", "r²SCAN+rVV10 single point, 9 runs: from 12 s (12 atoms, 112 k-points, spin-polarised, light settings) to 20 s (24 atoms, 75 k-points, spin-polarised, light settings) on 16 vCPUs (AMD EPYC), summing to 2.2 min.", "r²SCAN+rVV10 relaxation, 3 runs (12 atoms): from 9 s (60 k-points, 5 steps) to 39 s (120 k-points, spin-polarised, 9 steps) on 16 vCPUs (AMD EPYC), summing to 82 s.", "r²SCAN+rVV10 single point with band energies (12 atoms, 140 k-points, bands at 156 k-points): 17 s on 16 vCPUs (AMD EPYC).", "r²SCAN+rVV10 single point with density of states (12 atoms, 72 k-points, 576-point k-mesh for the density of states): 13 s on 16 vCPUs (AMD EPYC).", "r²SCAN+rVV10+SOC single point with density of states (12 atoms, 72 k-points, 576-point k-mesh for the density of states): 45 s on 16 vCPUs (AMD EPYC).", "Together these used 85 vCPU-minutes."]}}